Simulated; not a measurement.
{"formula": "Sn3PoS8", "space_group": "R-3m", "property": "one free layer's structure and bands, and the energy to peel it off the crystal", "method": {"name": "r²SCAN+rVV10, with HSE06 for the gap that is marked so", "program": "dft", "known_error": "In our tests its exfoliation energies lay within the wide scatter of measurements for three crystals and 35% under the one measurement for a fourth, the gaps of 11 monolayers were on average a fifth narrower than tunnelling spectra give on a substrate (which itself narrows them), and the ionisation energies of three dichalcogenides were within 0.15 eV of the usual values on a substrate, so that with the narrow gaps their affinities came out 0.4 to 0.6 eV too large, while wide-gap BN's ionisation energy was 1.5 eV too small. Those tests were all without HSE06."}, "notes": ["The layer's other figures leave out spin–orbit coupling.", "The shortest contact between the crystal's layers is S–S.", "The layer was relaxed with about 14 Å of vacuum between its images, keeping its symmetry, and wasn't tested for distortions or unstable vibrations. Its cell is converged to about 0.3% by its stress, with any steps made between relaxations in fixed cells.", "The space group and the ground state are the bulk crystal's, as are the sizes of the errors in the later notes, though their warnings about the method hold for the layer too.", "The remaining notes are on the crystal's structure and ground state.", "Nearly all the compounds of Po from which the hull is built are copies of like elements' compounds, so a missing competing phase is likelier than usual."], "caution": "Some of these results are doubtful; see the notes after them.", "values": {"exfoliation_energy_meV_per_Å2": 15.5, "exfoliation_energy_meV_per_atom": 62, "exfoliation_energy_from_a_better_stacking_meV_per_Å2": 15.9, "layer_band_gap_eV": 1.41, "layer_gap_is_direct": false, "layer_least_direct_gap_eV": 1.93, "layer_valence_top_at": "K", "layer_conduction_bottom_at": "Γ", "layer_band_gap_hse06_eV": 1.87, "layer_band_gap_with_spin_orbit_eV": 1.39, "layer_ionisation_energy_eV": 6.52, "layer_electron_affinity_eV": 5.11, "layer_magnetic_order": "none", "layer_thickness_between_outermost_nuclei_Å": 3.0, "layer_strain_when_freed_percent": -0.2, "layer_spacing_in_the_crystal_Å": 6.02, "shortest_contact_between_layers_Å": 3.66}, "structure": {"free_layer": {"layer_group_in_its_standard_setting": "p-3m1", "cell": {"a": 7.446, "b": 7.446, "gamma": 120.0}, "columns": ["element", "x", "y", "height_Å"], "atoms": [["Sn", 0.0, 0.5, 0.0], ["Sn", 0.5, 0.0, 0.0], ["Sn", 0.5, 0.5, 0.0], ["Po", 0.0, 0.0, 0.0], ["S", 0.1751, 0.3503, -1.501], ["S", 0.1751, 0.8249, -1.501], ["S", 0.6497, 0.8249, -1.501], ["S", 0.6667, 0.3333, -1.451], ["S", 0.3333, 0.6667, 1.451], ["S", 0.3503, 0.1751, 1.501], ["S", 0.8249, 0.1751, 1.501], ["S", 0.8249, 0.6497, 1.501]], "relaxed_in": "r²SCAN+rVV10"}, "bulk_crystal": {"cell": {"a": 7.46, "c": 18.07}, "sites": [["Sn", "9d", 0.5, 0, 0.5], ["Po", "3b", 0, 0, 0.5], ["S", "6c", 0, 0, 0.2468], ["S", "18h", 0.1583, 0.8417, 0.0838]], "relaxed_in": "r²SCAN+rVV10", "starting_structure": "a guess, made by putting other elements into another crystal's structure, with its cell estimated from like compounds, by learned potentials and a fit to DFT's volumes"}}, "ground_state": {"method": "r²SCAN+rVV10", "program": "dft", "energy_above_hull_meV_per_atom": 10, "magnetic_order": "none"}, "notes_on_the_results": {"notes": ["By an estimate from runs of rigid layers, the crystal would gain 0.3 meV/Å² by sliding its layers to another stacking.", "Where the edges lie is less sure than the gap, since other valleys may come close.", "In HSE06, by the DFT code, at the same positions and without spin–orbit coupling, the layer's gap is 1.87 eV, indirect by 0.49 eV. The crystal's gap in HSE06 is 1.44 eV.", "In the DFT code's r²SCAN+rVV10, the layer's gap is 1.39 eV with spin–orbit coupling and 1.41 eV without.", "The remaining notes are on the crystal's structure and ground state.", "The crystal's relaxation began in space group C2/m with 12 atoms in the primitive cell, and ended within 0.03 Å of the higher symmetry of space group R-3m.", "Spin–orbit coupling narrows the gap in r²SCAN+rVV10 little, if at all. In our tests on such compounds of Pb, Bi or Po, that gap was typically 20 to 30% narrower than HSE06's, which may itself be too wide."]}, "run_times": {"this_property": ["r²SCAN+rVV10 single point, 6 runs (12 atoms, 150 k-points): 11 to 26 s each on 16 vCPUs (Intel Xeon), summing to 1.9 min.", "r²SCAN+rVV10 single point, 3 runs (12 atoms, cell with vacuum): from 39 s (9 k-points) to 46 s (25 k-points) on 4 vCPUs (Intel Xeon), summing to 2.1 min.", "r²SCAN+rVV10 relaxation in a fixed cell, 3 runs (12 atoms, 25 k-points, cell with vacuum, 3 steps): 31 to 55 s each on 16 vCPUs (Intel Xeon), summing to 2.0 min.", "r²SCAN+rVV10 single point with band energies, 4 runs (12 atoms, 9 k-points, cell with vacuum): from 15 s to 26 s (both of those: bands at 15 k-points) on 16 vCPUs (Intel Xeon), summing to 76 s.", "HSE06 single point with band energies (12 atoms, 36 k-points, bands at 2 k-points, cell with vacuum): 46 s on 32 vCPUs (Intel Xeon).", "HSE06 single point with band energies (12 atoms, 60 k-points, bands at 2 k-points): 51 s on 16 vCPUs (Intel Xeon).", "r²SCAN+rVV10+SOC single point with band energies (12 atoms, 9 k-points, bands at 8 k-points, cell with vacuum): 66 s on 16 vCPUs (Intel Xeon).", "Together these used 2.4 vCPU-hours."]}}